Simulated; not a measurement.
{"formula": "LaRhZn", "space_group": "C2/m", "property": "plasma frequency and Fermi velocity", "method": {"name": "r²SCAN", "program": "The DFT code and BoltzTraP2 26.3.1", "known_error": "In our tests on 28 metals, its plasma frequencies missed the measured ones by 13% in the median and were mostly too high, most of all in the magnets Fe and FeSn, at 1.7 and 2.6 times the measured."}, "notes": ["BoltzTraP2 interpolated the bands from 1231 irreducible k-points. The sums over the Fermi surface are at 300 K, without spin–orbit coupling. The plasma frequency is Drude's, unscreened. All electrons are taken to have one mean free path λ, which isn't calculated. Correlations that make electrons heavier are left out."], "caution": "The crystal's structure or ground state is in some doubt; see the notes after the results.", "values": {"plasma_frequency_eV": 4.15, "rms_fermi_velocity_1e5_m_per_s": 4.97, "resistivity_times_mean_free_path_1e-16_ohm_m2": 15.1, "lowest_plasma_frequency_eV": 3.55, "highest_plasma_frequency_eV": 4.91, "resistivity_times_mean_free_path_along_best_axis_1e-16_ohm_m2": 11.2, "resistivity_times_mean_free_path_along_worst_axis_1e-16_ohm_m2": 19.5}, "structure": {"cell": {"a": 10.087, "b": 4.067, "c": 7.332, "beta": 122.7}, "sites": [["La", "4i", 0.0667, 0, 0.3069], ["Rh", "4i", 0.3408, 0, 0.3153], ["Zn", "4i", 0.3079, 0, 0.9301]], "relaxed_in": "r²SCAN", "starting_structure": "a calculated one from the Alexandria database"}, "ground_state": {"method": "r²SCAN", "program": "dft", "energy_above_hull_meV_per_atom": 51, "magnetic_order": "none"}, "notes_on_the_results": {"notes": ["The plasma frequency is 4.91 eV along b, 3.85 at 9° from a and 3.55 at 9° from the normal to the ab plane, with a root mean square of 4.15. On their own k-mesh, these sums have 0.56 states per eV and atom at the Fermi level.", "The resistivity times λ is 11.2 × 10⁻¹⁶ Ω m² along b, 17.4 at 11° from a and 19.5 at 11° from the normal to the ab plane, with a harmonic mean of 15.1.", "The remaining notes are on the crystal's structure and ground state.", "The crystal lies 51 meV per atom above another structure of this formula, one from the Materials Project in space group Pnma."]}, "run_times": {"this_property": ["r²SCAN single point with band energies, 5 runs (6 atoms, 384 k-points): from 6 s (bands at 320 k-points) to 21 s (bands at 1,231 k-points) on 16 vCPUs, summing to 67 s.", "BoltzTraP2, band interpolation and Boltzmann transport, 3 runs (6 atoms, 4 bands): from 4 s (186 irreducible k-points) to 12 s (1,231 irreducible k-points) on 4 vCPUs (AMD EPYC), summing to 20 s.", "Together these used 19 vCPU-minutes."]}}